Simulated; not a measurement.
{"formula": "SrMoO3", "space_group": "P2_1/m", "property": "phonon spectrum", "method": {"name": "harmonic phonons by finite displacements in r²SCAN+U", "program": "The DFT code for the forces and phonopy 4.13 for the interpolation, with our own scripts for the force constants and sums", "known_error": "In our tests of r²SCAN on magnetic insulators, mostly with a U, the highest optical frequency at Γ, without any longitudinal shift, was typically 1% from the measured one and at worst 35% (17 crystals), and the entropy, which lacks the spins' part, up to 22% too low (4)."}, "notes": ["The force constants are from frozen waves at 8 distinct wavevectors, on a superlattice that is at least 11 Å across.", "The LO–TO splitting is from Born charges and ε∞ found by perturbation theory with PBEsol+U, on the crystal as relaxed in PBEsol+U, with a U of 4.38 eV on Mo, so the longitudinal modes and the highest frequency are less sure than the rest.", "The sums over the modes are given whether or not the crystal survives to each temperature, and leave out anharmonicity, thermal expansion and the spins' part.", "An instability between the calculated wavevectors could be missed, as could a weak one to a uniform strain.", "The Debye temperature is that of a Debye spectrum with the same mean frequency, and can lie far from the usual one, which rests on the sound waves.", "The dispersion's lines are in the reciprocal axes of the conventional cell, and run from Γ up to the wave that doubles the primitive cell. A point with * is interpolated, which is least sure for the lowest branches, and can make a real mode imaginary. At ζ = 0 the longitudinal modes have their shift for that direction.", "Wavevectors q are in the reciprocal axes of the conventional cell.", "The remaining notes are on the crystal's structure and ground state.", "The gap in r²SCAN+U may be too narrow, but a U on Mo or W can also open a gap in a crystal that is really a metal.", "r²SCAN+U can choose the wrong magnetic order, or give one to a crystal that really has none.", "With a U, an order of the d orbitals can distort a crystal far more than it really does."], "caution": "Some of these results are doubtful; see the notes after them.", "values": {"has_imaginary_modes": false, "highest_frequency_cm-1": 756, "optical_frequencies_at_gamma_cm-1": [72, 85, 95, 96, 107, 108, 116, 116, 133, 134, 136, 138, 138, 145, 150, 153, 153, 173, 196, 220, 237, 237, 265, 268, 279, 283, 292, 293, 297, 301, 302, 304, 321, 324, 330, 332, 333, 348, 349, 376, 387, 391, 394, 423, 466, 504, 531, 538, 551, 577, 586, 615, 638, 646, 694, 695, 733], "frequencies_at_zone_boundary_cm-1": {"q = (0, 1/2, 0)": [59, 59, 67, 67, 99, 99, 112, 112, 119, 119, 122, 122, 124, 124, 145, 145, 150, 150, 172, 172, 180, 180, 224, 224, 247, 247, 262, 262, 284, 284, 296, 296, 310, 310, 312, 312, 325, 325, 339, 339, 359, 359, 385, 385, 410, 410, 440, 440, 534, 534, 581, 581, 582, 582, 640, 640, 694, 694, 731, 731], "q = (1/2, 0, 1/2)": [63, 78, 87, 89, 101, 104, 109, 112, 112, 116, 117, 125, 133, 138, 141, 145, 162, 168, 185, 187, 220, 226, 238, 247, 248, 251, 254, 256, 265, 267, 286, 294, 295, 309, 310, 319, 333, 334, 337, 341, 378, 382, 394, 396, 407, 420, 452, 462, 502, 522, 527, 550, 569, 579, 604, 646, 661, 674, 736, 756], "q = (0, 1/2, 1/2)": [83, 83, 94, 94, 100, 100, 105, 105, 114, 114, 121, 121, 159, 159, 176, 176, 190, 190, 192, 192, 210, 210, 226, 226, 228, 228, 236, 236, 277, 277, 295, 295, 302, 302, 319, 319, 326, 326, 338, 338, 365, 365, 392, 392, 414, 414, 442, 442, 566, 566, 591, 591, 620, 620, 632, 632, 697, 697, 714, 714], "q = (1/2, 0, 0)": [83, 92, 95, 95, 96, 96, 103, 111, 118, 120, 125, 129, 134, 150, 167, 178, 180, 185, 187, 188, 197, 202, 220, 236, 239, 251, 258, 265, 269, 271, 274, 280, 294, 307, 310, 314, 331, 342, 350, 350, 362, 371, 372, 392, 404, 406, 435, 449, 504, 550, 592, 594, 602, 622, 628, 659, 688, 705, 709, 720], "q = (1/2, 1/2, 0)": [85, 85, 97, 97, 100, 100, 107, 107, 117, 117, 119, 119, 166, 166, 176, 176, 185, 185, 192, 192, 216, 216, 226, 226, 242, 242, 249, 249, 277, 277, 285, 285, 296, 296, 307, 307, 334, 334, 345, 345, 363, 363, 382, 382, 410, 410, 435, 435, 566, 566, 594, 594, 624, 624, 632, 632, 695, 695, 711, 711], "q = (1/2, 1/2, 1/2)": [86, 86, 92, 92, 98, 98, 105, 105, 116, 116, 119, 119, 150, 150, 157, 157, 185, 185, 195, 195, 209, 209, 215, 215, 244, 244, 259, 259, 265, 265, 292, 292, 306, 306, 321, 321, 342, 342, 353, 353, 360, 360, 381, 381, 436, 436, 442, 442, 522, 522, 570, 570, 576, 576, 618, 618, 667, 667, 747, 747], "q = (0, 0, 1/2)": [86, 86, 87, 88, 97, 98, 105, 107, 116, 118, 124, 130, 142, 146, 162, 169, 180, 183, 187, 190, 200, 204, 214, 214, 235, 236, 245, 262, 263, 280, 286, 288, 297, 306, 319, 323, 326, 335, 353, 355, 360, 363, 371, 401, 413, 422, 444, 449, 504, 550, 591, 593, 599, 618, 623, 660, 691, 707, 712, 722]}, "dispersion_cm-1": {"(ζ, 0, 0)": {"ζ = 0": [0, 0, 0, 72, 85, 95, 95, 107, 108, 116, 117, 133, 134, 136, 138, 145, 150, 153, 153, 156, 173, 196, 221, 237, 239, 265, 270, 279, 283, 292, 293, 298, 301, 303, 304, 321, 330, 332, 332, 346, 348, 371, 385, 388, 391, 394, 423, 466, 504, 531, 551, 561, 577, 615, 638, 646, 683, 694, 695, 733], "ζ = 1/4*": [49, 62, 82, 86, 99, 99, 109, 110, 113, 120, 123, 127, 138, 143, 148, 149, 160, 162, 164, 166, 192, 199, 214, 232, 257, 262, 264, 267, 272, 283, 290, 295, 296, 299, 300, 325, 334, 337, 348, 351, 353, 360, 381, 391, 394, 399, 431, 458, 504, 550, 557, 577, 594, 622, 638, 646, 685, 701, 704, 723], "ζ = 1/2": [83, 92, 95, 95, 96, 96, 103, 111, 118, 120, 125, 129, 134, 150, 167, 178, 180, 185, 187, 188, 197, 202, 220, 236, 239, 251, 258, 265, 269, 271, 274, 280, 294, 307, 310, 314, 331, 342, 350, 350, 362, 371, 372, 392, 404, 406, 435, 449, 504, 550, 592, 594, 602, 622, 628, 659, 688, 705, 709, 720]}, "(0, ζ, 0)": {"ζ = 0": [0, 0, 0, 72, 85, 95, 96, 107, 108, 116, 116, 133, 135, 136, 138, 139, 150, 153, 153, 155, 188, 196, 220, 237, 237, 265, 268, 279, 283, 292, 293, 297, 301, 302, 304, 324, 326, 332, 333, 334, 349, 376, 387, 391, 394, 408, 423, 466, 516, 532, 538, 576, 586, 615, 638, 646, 694, 695, 706, 733], "ζ = 1/4*": [33, 35, 67, 75, 90, 96, 101, 107, 110, 116, 118, 127, 129, 136, 139, 145, 148, 151, 153, 163, 200, 207, 209, 216, 246, 250, 272, 276, 285, 286, 296, 296, 301, 306, 308, 321, 326, 329, 334, 343, 346, 372, 385, 389, 399, 418, 420, 458, 532, 537, 539, 577, 585, 608, 638, 644, 694, 694, 715, 735], "ζ = 1/2": [59, 59, 67, 67, 99, 99, 112, 112, 119, 119, 122, 122, 124, 124, 145, 145, 150, 150, 172, 172, 180, 180, 224, 224, 247, 247, 262, 262, 284, 284, 296, 296, 310, 310, 312, 312, 325, 325, 339, 339, 359, 359, 385, 385, 410, 410, 440, 440, 534, 534, 581, 581, 582, 582, 640, 640, 694, 694, 731, 731]}, "(0, 0, ζ)": {"ζ = 0": [0, 0, 0, 72, 85, 95, 95, 107, 109, 116, 116, 133, 134, 136, 138, 138, 145, 153, 153, 162, 173, 196, 220, 237, 238, 265, 270, 279, 283, 292, 293, 301, 302, 304, 308, 321, 326, 330, 332, 337, 348, 373, 382, 391, 394, 410, 423, 467, 504, 531, 550, 551, 577, 615, 638, 646, 685, 694, 695, 733], "ζ = 1/4*": [48, 57, 86, 90, 95, 100, 106, 113, 114, 122, 125, 126, 138, 140, 142, 145, 155, 156, 160, 172, 188, 203, 219, 224, 235, 257, 260, 270, 276, 289, 292, 292, 298, 313, 314, 319, 328, 330, 343, 354, 355, 368, 370, 396, 398, 415, 440, 457, 504, 550, 555, 569, 591, 626, 636, 643, 687, 703, 705, 724], "ζ = 1/2": [86, 86, 87, 88, 97, 98, 105, 107, 116, 118, 124, 130, 142, 146, 162, 169, 180, 183, 187, 190, 200, 204, 214, 214, 235, 236, 245, 262, 263, 280, 286, 288, 297, 306, 319, 323, 326, 335, 353, 355, 360, 363, 371, 401, 413, 422, 444, 449, 504, 550, 591, 593, 599, 618, 623, 660, 691, 707, 712, 722]}}, "density_of_states": {"bin_width_cm-1": 40, "percent_of_modes": [0, 2, 15, 9, 9, 7, 8, 10, 8, 6, 5, 2, 1, 3, 5, 3, 2, 3, 2]}, "mean_frequency_cm-1": 314, "mean_frequency_by_element_cm-1": {"Sr": 125, "Mo": 253, "O": 397}, "debye_temperature_of_the_mean_frequency_K": 602, "widest_gap_cm-1": 35, "branch_groups": [{"branches": 48, "range_cm-1": [0, 467], "kinetic_energy_percent": {"O": 51, "Sr": 25, "Mo": 24}}, {"branches": 12, "range_cm-1": [502, 756], "kinetic_energy_percent": {"O": 96}}], "zero_point_energy_meV_per_atom": 58.4, "vibrational_free_energy_meV_per_atom": {"50 K": 58, "100 K": 56, "200 K": 46, "298 K": 27, "600 K": -69, "1000 K": -252}, "vibrational_entropy_J_per_K_mol_atoms": {"50 K": 1.5, "100 K": 5.8, "200 K": 14.8, "298 K": 22.1, "600 K": 37.6, "1000 K": 49.8}, "isochoric_heat_capacity_J_per_K_mol_atoms": {"50 K": 3.5, "100 K": 9.3, "200 K": 16.6, "298 K": 20.1, "600 K": 23.5, "1000 K": 24.4}, "isochoric_specific_heat_at_298_K_J_per_g_K": 0.434, "mean_on_site_force_constant_N_per_m": {"Sr": 94, "Mo": 439, "O": 179}, "rms_displacement_along_one_axis_at_298_K_Å": {"Sr": 0.086, "Mo": 0.053, "O": 0.088}, "rms_displacement_along_one_axis_at_0_K_Å": {"Sr": 0.042, "Mo": 0.03, "O": 0.059}, "rms_displacement_by_axis_at_298_K_Å": {"Sr": {"a": 0.089, "b": 0.084, "c": 0.085}, "Mo": {"a": 0.052, "b": 0.054, "c": 0.052}, "O": {"a": 0.09, "b": 0.088, "c": 0.086}}}, "measured": ["Measured on SrMoO3 (Pm-3m): Debye temperature 510 K (polycrystal, 89% dense, from elastic constants, ultrasonic pulse-echo sound speeds).", "Measured on SrMoO3 (Pm-3m): standard entropy 30.7 cal/(mol K) (298 K)."], "structure": {"cell": {"a": 5.624, "b": 8.088, "c": 5.645, "beta": 91.39}, "sites": [["Sr", "2e", 0.0165, 0.25, 0.5027], ["Sr", "2e", 0.5165, 0.25, 0.0057], ["Mo", "2a", 0, 0, 0], ["Mo", "2d", 0.5, 0, 0.5], ["O", "2e", 0.4799, 0.25, 0.559], ["O", "2e", 0.9999, 0.25, 0.9535], ["O", "4f", 0.2294, 0.5323, 0.7208], ["O", "4f", 0.2732, 0.0204, 0.2252]], "relaxed_in": "r²SCAN+U (U = 2.7 eV on Mo)", "starting_structure": "a calculated one from the Open Quantum Materials Database"}, "ground_state": {"method": "r²SCAN+U", "program": "dft", "energy_above_hull_meV_per_atom": 5, "magnetic_order": "antiferromagnetic"}, "notes_on_the_results": {"notes": ["The optical frequencies at Γ are without the shift of the longitudinal modes, which takes none above the highest.", "The zone's boundary is listed only where a wave doubles the cell. The softest mode there has 53% of its kinetic energy on Sr, 24% on Mo and 23% on O.", "The forces are those of its calculated antiferromagnetic order at 0 K.", "Its d or f orbitals are ordered, and how its modes split depends on which of their states the search found.", "The remaining notes are on the crystal's structure and ground state.", "The crystal's relaxation began in space group Pnma with 20 atoms in the primitive cell, and didn't keep that symmetry.", "The crystal lies 5 meV per atom above another structure of this formula, one from the Materials Project in space group P-1."]}, "run_times": {"this_property": ["r²SCAN+U single point, 155 runs (spin-polarised): from 73 s (40 atoms, 128 k-points) to 6.3 min (80 atoms, 4×4×4 k-mesh) on 16 vCPUs (AMD EPYC), summing to 9.6 h.", "PBEsol+U single point, 4 runs (40 atoms, spin-polarised): from 13 s (3×3×3 k-mesh) to 46 s (128 k-points) on 16 vCPUs (AMD EPYC), summing to 99 s.", "PBEsol+U search for the lowest filling of the orbitals (40 atoms, 8 k-points, spin-polarised, light settings): 6.2 min on 4 vCPUs (AMD EPYC).", "PBEsol+U relaxation (40 atoms, 36 k-points, spin-polarised, 8 steps): 41 s on 16 vCPUs (AMD EPYC).", "PBEsol+U single point with band energies, 3 runs (40 atoms, 90 k-points, spin-polarised): from 37 s (bands at 20 k-points) to 1.7 min (bands at 112 k-points) on 16 vCPUs (AMD EPYC), summing to 3.0 min.", "PBEsol+U DFPT permittivity and Born charges with their ground state (40 atoms, 90 k-points, 192-point k-mesh for the density and further k-points of its own for the field's response, spin-polarised): 29 min on 32 vCPUs (Intel Xeon).", "phonopy, phonon spectrum and thermal properties from given force constants (20 atoms): 6 s on 4 vCPUs (AMD EPYC).", "phonopy, phonon density of states from given force constants (20 atoms): 3 s on 4 vCPUs (AMD EPYC).", "phonopy, phonon dispersion from given force constants (20 atoms): 2 s on 4 vCPUs (AMD EPYC).", "Together these used 170 vCPU-hours."]}}